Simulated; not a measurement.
{"formula": "Rb2KNpS4", "space_group": "P2/m", "property": "refractive index and optical absorption", "method": {"name": "r²SCAN+rVV10 by independent particles, moved to HSE06's gap, without excitons, local fields, phonons or spin–orbit coupling", "program": "dft", "known_error": "We have no test on magnets, and in our tests on 54 other crystals with direct gaps over 1.2 eV, it missed the refractive index measured below the gap by 3% on average."}, "notes": ["In a magnet one shift for all transitions is crude, and those within an ion's own shell, which colour many such crystals, are missing. With Np, spin–orbit coupling could lower the edge by anything from almost nothing to about 1.2 eV, and no value from this spectrum is corrected for that. If p, d or f levels of Np form a band edge, spin–orbit coupling mixes them, which can brighten a weak or forbidden transition, though not one that parity forbids, and can shrink the spread between polarisations. r²SCAN+rVV10 misplaces the f levels of Np, so the transitions from or to them are unreliable.", "Spin–orbit coupling, which is left out, splits a partly filled f shell, and may change the gap and this spectrum markedly.", "The onsets share the error of HSE06's gap. We have no test on such magnets, and in our tests on four magnetic dioxides of actinides HSE06 missed the measured gap by 0.3 eV on average.", "The remaining notes are on the crystal's structure and ground state.", "A partly filled 5f shell has several states in r²SCAN, and a calculation can end in one that is up to 0.1 eV per atom above the lowest, with another gap and another ranking of the magnetic orders.", "The ground state's moments on neptunium are the spins alone, without the orbital moments that spin–orbit coupling brings. The real moments on neptunium, and their order, may be quite different, or they may vanish.", "r²SCAN puts the filled 5f levels of neptunium too high and the empty ones too low, so the real gap may be much wider than r²SCAN's.", "With spin–orbit coupling a gap in r²SCAN+rVV10 is usually too narrow, so it needn't be nearer the real one than the gap without.", "r²SCAN+rVV10 can choose the wrong magnetic order, or give one to a crystal that really has none."], "structure": {"cell": {"a": 7.573, "b": 4.174, "c": 7.884, "beta": 108.25}, "sites": [["Rb", "1a", 0, 0, 0], ["Rb", "1e", 0.5, 0.5, 0], ["K", "1f", 0, 0.5, 0.5], ["Np", "1g", 0.5, 0, 0.5], ["S", "2m", 0.2937, 0, 0.6941], ["S", "2n", 0.2996, 0.5, 0.305]], "relaxed_in": "r²SCAN+rVV10", "starting_structure": "a calculated one from the Alexandria database"}, "values": {"refractive_index_at_long_wavelengths": 2.23, "electronic_permittivity": 5.0, "refractive_index_at_589_nm": 3.35, "refractive_index_at_589_nm_by_polarisation": {"at 51° from a": 2.27, "at 32° from c": 2.89, "along b": 4.88}, "birefringence_at_long_wavelengths": 0.32, "birefringence_at_589_nm": 2.615, "abbe_number": null, "onset_of_direct_absorption_at_1_per_μm_eV": 2.03, "onset_above_band_gap_eV": 0.49, "onset_of_direct_absorption_at_10_per_μm_eV": 2.09, "direct_absorption_at_589_nm_per_μm": 16, "efficiency_of_an_ideal_solar_cell_0.5_μm_thick_by_direct_absorption_percent": 18.5}, "ground_state": {"method": "r²SCAN+rVV10", "program": "dft", "energy_above_hull_meV_per_atom": 61, "magnetic_order": "antiferromagnetic"}, "notes_on_the_results": {"notes": ["Every transition is moved up by 0.84 eV, which makes the least direct gap 1.72 eV, as in HSE06. The band gap in HSE06 is 1.54 eV, and without phonons nothing is absorbed between the two.", "The transition across r²SCAN+rVV10's least direct gap is forbidden or nearly so: its Kane energy 2|p|²/m is under 0.01 eV. The first transition at that point whose mean Kane energy is 1 eV or more lies 2.00 eV higher.", "Direct absorption that is under 1 per μm, but can still matter in a thick piece, begins at the least direct gap of 1.72 eV.", "Some polarisation reaches 1 per μm at 1.89 eV, and at 2.14 eV all of them do, a spread of 0.25 eV. The first polarisation lies along b and the last at 35° from a, 90° apart. In between, the strongest absorption falls back to 0.99 per μm, at 1.96 eV.", "Up to 9 eV, the mean ε₂, smoothed by 0.1 eV, has 5 peaks, of which the lowest in energy and the most prominent are 4.1 at 2.2 eV, 4.2 at 4.2 eV, 4.3 at 4.7 eV and 4.2 at 6.0 eV.", "Light of 589 nm lies above the direct gap, so the index there is the real part of a complex one, which we haven't tested and which can change fast with the wavelength. The mean index doesn't rise from 656 nm to 486, where it is 2.63 and 1.93, so it has no Abbe number.", "The mean indices, the absorption, its onsets and the efficiency are from n and k averaged over the three principal polarisations, whose permittivities are the eigenvalues of the complex tensor. The electronic permittivity is the mean of those eigenvalues in the static limit, and so needn't be the mean index squared. At 589 nm the three polarisations have indices of 2.28, 2.88 and 4.88, and coefficients 4πk/λ of 1.1, 7.4 and 38 per μm. The onsets that are given for single polarisations are for linear ones, which needn't be these. Where the polarisations differ much, a real film or powder can be far from their mean, depending on its grains' size and orientation.", "Sunlight (AM1.5G) offers 27.7 mA/cm² above the band gap of 1.54 eV, of which a film 500 nm thick on a mirror, with no reflection at its front, absorbs 16.4 by direct transitions. With only the radiative loss of a perfect absorber with that gap, a film's efficiency would be 18.5%."]}, "run_times": {"this_property": ["HSE06 single point with band energies, 2 runs (16 atoms, 18 k-points, bands at 9 k-points, spin-polarised): 13 min to 1.9 h each on 16 vCPUs (Intel Xeon).", "PBEsol+U single point, 2 runs (16 atoms, 6 k-points, spin-polarised): 17 to 99 s each on 4 vCPUs (Intel Xeon).", "PBEsol+U search for the lowest filling of the orbitals (16 atoms, 6 k-points, spin-polarised, light settings): 9.3 min on 4 vCPUs (Intel Xeon).", "r²SCAN+rVV10 single point with independent-particle optics, 2 runs (16 atoms, 84 k-points, spin-polarised): 2.3 min (1 k-point for the optics, 50 empty bands) and 35 min (108 empty bands, k·p interpolation between the k-points) on 16 vCPUs (Intel Xeon).", "Together these used 44 vCPU-hours."]}}